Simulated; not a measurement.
{"formula": "Sr2TiMoO6", "space_group": "C2/m", "property": "orbital make-up of the electronic states", "method": {"name": "r²SCAN+U (U = 1.4 eV on Ti and 2.7 eV on Mo), with Löwdin's projections of the states", "program": "our DFT code", "known_error": "In our tests on eleven compounds of Cr to Ni, VASP's U, which acts on other orbitals than our DFT code's, gave the d states 1 to 9 points more of the valence edge, in one made the lowest empty state another band's, and moved the d states' centre up by up to 0.4 eV and the anion's p down by up to 0.6 in the five where those were compared, while another choice of orbitals often changes a share by 10 to 60% of itself."}, "notes": ["Our DFT code projects the states on free atoms' orbitals, made orthogonal by Löwdin's method, and our own script averages over energy, so counts and shares are approximate.", "A shell's centre is the mean energy of the middle 80% of its filled states, over all its element's atoms, and its marks are the means around their 10% and 90% points. Its count includes its share of the bonds, so a formally empty shell has one too.", "What a shell has below the lowest energy that is counted, as in the 2s bands of N, O and F, is left out, so its count can be short.", "Energies are from the valence-band top, and states are counted down to −12 eV. A shell may have gaps between its marks, so its centre is a mean and needn't be a level. Weight in a distant band can pull a mark far out, and the centre too.", "The U lowers the filled states of the shell that it acts on and raises the empty ones, so these figures depend on its size.", "The shares of the highest filled and the lowest empty state are means over any states that are degenerate with them. Those within 0.3 eV can differ, since a flatter band nearby can outweigh that state.", "The rest of the states lies in shells that aren't named, such as most elements' outer s, or in no orbital, as between the atoms. Most metals' empty p shells aren't projected on, so their neighbours' counts and shares take in part of that weight.", "The empty d shell of Sr is projected on for the shares, and not for the counts.", "The d shell of Sr is wide enough to take in part of the neighbours' states, so its weight in the filled states can be too high.", "The remaining notes are on the crystal's structure and ground state.", "The crystal's structure is within 0.1 Å of space group I4/m.", "The gap in r²SCAN+U may be too narrow, but a U on Mo or W can also open a gap in a crystal that is really a metal.", "r²SCAN+U can choose the wrong magnetic order, or give one to a crystal that really has none.", "With a U, an order of the d orbitals can distort a crystal far more than it really does."], "caution": "The crystal's structure or ground state is in some doubt; see the notes after the results.", "structure": {"cell": {"a": 7.855, "b": 7.92, "c": 5.582, "beta": 134.39}, "sites": [["Sr", "4g", 0, 0.2508, 0], ["Ti", "2c", 0, 0, 0.5], ["Mo", "2d", 0, 0.5, 0.5], ["O", "4h", 0, 0.2482, 0.5], ["O", "4i", 0.2149, 0, 0.4334], ["O", "4i", 0.2739, 0, 0.9834]], "relaxed_in": "r²SCAN+U (U = 1.4 eV on Ti and 2.7 eV on Mo)", "starting_structure": "a calculated one from the Materials Project"}, "values": {"filled_shells": {"Ti 3d": {"electrons_per_atom": 2.0, "centre_eV": -4.58, "lower_mark_eV": -6.0, "upper_mark_eV": -2.0}, "Mo 4d": {"electrons_per_atom": 3.8, "centre_eV": -4.07, "lower_mark_eV": -6.1, "upper_mark_eV": -0.1}, "O 2p": {"electrons_per_atom": 5.1, "centre_eV": -3.7, "lower_mark_eV": -5.7, "upper_mark_eV": -2.0}}, "shares_within_0.3_eV_of_the_valence_band_top_percent": {"Mo 4d": 49, "O 2p": 41, "Ti 3d": 5, "Sr 4d": 3, "the rest": 2}, "shares_within_0.3_eV_of_the_conduction_band_bottom_percent": {"Mo 4d": 54, "Ti 3d": 32, "O 2p": 11, "Sr 4d": 2, "the rest": 1}, "shares_of_the_highest_filled_state_percent": {"Mo 4d": 48, "O 2p": 45, "Ti 3d": 4, "Sr 4d": 2, "the rest": 2}, "shares_of_the_lowest_empty_state_percent": {"Mo 4d": 55, "Ti 3d": 35, "O 2p": 7, "Sr 4d": 2, "the rest": 1}}, "ground_state": {"method": "r²SCAN+U", "program": "our DFT code", "energy_above_hull_meV_per_atom": 8, "magnetic_order": "antiferromagnetic"}, "notes_on_the_results": {"notes": ["The remaining notes are on the crystal's structure and ground state.", "The crystal's relaxation began in space group I4/m with 10 atoms in the primitive cell, and didn't keep that symmetry.", "The electrons with a U may settle in several states, and this is the lowest that a search found in this cell."]}, "run_times": {"this_property": ["Our DFT code, r²SCAN+U single point with density of states, 2 runs (20 atoms, 144 k-points, 700-point k-mesh for the density of states, spin-polarised): 1.7 to 1.9 min each on 16 vCPUs (AMD EPYC).", "Of these, the runs added for the analysis of the shells (methods run: r²SCAN+U) used 27 vCPU-minutes.", "Of these, the runs added for the analysis of the band edges (methods run: r²SCAN+U) used 30 vCPU-minutes.", "A calculation may also rest on runs that weren't added for it."]}}